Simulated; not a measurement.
{"formula": "MgIn2VF6", "space_group": "Fm-3m", "property": "relaxed structure and formation energy", "method": {"name": "r²SCAN+U (U = 1 eV on V)", "program": "dft", "known_error": "On oxides and halides with a U in our tests, it missed measured formation enthalpies by 0.03 eV per atom and volumes by 1% on average. Its competing phases and elements may have used any of our builds. Put on one zero, their energies agreed within 0.13 meV per atom in nine of ten, but about one magnetic run in fifty ended in another state."}, "notes": ["A learned potential took the relaxation's first steps, and DFT finished it. No distortion of lower symmetry was looked for, except any that an order of spins or orbitals brings, so the crystal may be unstable against one.", "The hull is built from a list of measured and predicted phases of these elements, in the same method. Most of those were relaxed by a learned potential and then loosely by DFT, which in a few left the potential's cell as it was.", "The energies of the metals with a U, and of O₂, F₂ and Cl₂, each have a shift that is fitted to measured formation enthalpies.", "In our tests on fluorides of Cr and Co, the method favoured the metal's higher valence by about 0.2 eV per metal atom, which bears on the energy above the hull.", "The formation energy is relative to hcp Mg, tetragonal In, V's fitted energy and F₂'s fitted energy.", "Our list of phases has no other structure of this formula, so none was compared.", "In our tests on five chlorides and bromides, the gap in r²SCAN with a U was up to 1.5 eV too narrow. We have tested no fluoride, whose gap may be several eV too narrow.", "r²SCAN+U can choose the wrong magnetic order, or give one to a crystal that really has none."], "caution": "Some of these results are doubtful; see the notes after them.", "structure": {"cell": {"a": 8.254}, "sites": [["Mg", "4a", 0, 0, 0], ["In", "8c", 0.25, 0.25, 0.25], ["V", "4b", 0.5, 0.5, 0.5], ["F", "24e", 0.244, 0, 0]], "relaxed_in": "r²SCAN+U (U = 1 eV on V)", "before_relaxation": {"source": "a calculated one from the Alexandria database", "space_group": "Fm-3m", "cell": {"a": 8.387}, "sites": [["Mg", "4a", 0, 0, 0], ["In", "8c", 0.25, 0.25, 0.25], ["V", "4b", 0.5, 0.5, 0.5], ["F", "24e", 0.2435, 0, 0]]}}, "values": {"formation_energy_eV_per_atom": -2.735, "energy_above_hull_meV_per_atom": 76, "band_gap_eV": 1.76, "gap_is_direct": true, "least_direct_gap_eV": 1.76, "density_g_per_cm3": 4.95, "volume_Å3_per_atom": 14.06, "magnetic_order": "ferromagnetic", "kind_of_order_is_decided_in_this_method": false, "net_moment_μB_per_formula_unit": 3.0, "dimensions_of_bonding": 3, "is_polar": false, "nearest_neighbours_Å": {"Mg–F": 2.01, "V–F": 2.11, "In–F": 2.92}, "neighbours": {"Mg": "6 F at 2.01 Å [MgF₆ octahedron]", "In": "12 F at 2.92 Å [InF₁₂ cuboctahedron]", "V": "6 F at 2.11 Å [VF₆ octahedron]", "F": "1 Mg at 2.01 Å, 1 V at 2.11 Å and 4 In at 2.92 Å"}, "shortest_distances_of_other_pairs_Å": {"Mg–In": 3.57, "In–V": 3.57}, "lowest_mixture_of_other_formulas": [{"formula": "InVF4", "space_group": "C2/c", "share_of_atoms": 0.6, "formation_energy_eV_per_atom": -2.761, "structure_is_from": "Alexandria"}, {"formula": "MgF2", "space_group": "P4_2/mnm", "share_of_atoms": 0.3, "formation_energy_eV_per_atom": -3.849, "structure_is_from": "the Materials Project"}, {"formula": "In", "share_of_atoms": 0.1}], "energy_above_that_mixture_meV_per_atom": 76}, "notes_on_the_results": {"notes": ["The lowest orders that were compared lie within 1 meV per magnetic atom of each other, so in this method the crystal would order only below about 10 K, if at all, unless other pairs of spins couple more strongly.", "Through its 6 F, Mg shares faces with 8 In, and corners with 6 V. Through its 12 F, In shares faces with 4 Mg, 6 In and 4 V, and corners with 12 In. Through its 6 F, V shares faces with 8 In, and corners with 6 Mg.", "The magnetic order is undecided, since the lowest states are too close to rank with confidence.", "The gap depends on the order: in r²SCAN+U and on the same k-points, another state, with opposed spins and no net moment, has a gap that is 0.07 eV wider.", "Occupations of the d shells' natural orbitals, out of 1 for each spin, with U = 1 eV on V: V, majority 0.99 × 3, 0.10 × 2 and minority 0.09 × 2, 0.03 × 3.", "The band gap is direct, at X. Both edges of the gap belong to the majority spin."]}, "run_times": {"relaxation_and_ground_state": ["The learned potential PET-OMat, first guess at the structure, which DFT may not use (10 atoms): 11 s on 4 vCPUs (AMD EPYC).", "r²SCAN+U single point, 4 runs (spin-polarised): from 6 s (10 atoms, 4×4×4 k-mesh) to 14 s (20 atoms, 32 k-points, light settings) on 4 vCPUs (AMD EPYC), summing to 37 s.", "r²SCAN+U relaxation (10 atoms, 4×4×4 k-mesh, spin-polarised, 5 steps): 12 s on 4 vCPUs (AMD EPYC).", "r²SCAN+U relaxation, 3 runs (spin-polarised, 2 steps): from 8 s (10 atoms, 8×8×8 k-mesh) to 13 s (20 atoms, 256 k-points) on 16 vCPUs (AMD EPYC), summing to 30 s.", "r²SCAN+U single point (10 atoms, 4×4×4 k-mesh, light settings): 6 s on 4 vCPUs (AMD EPYC).", "r²SCAN+U single point with band energies, 3 runs (10 atoms, 8×8×8 k-mesh, spin-polarised): from 16 s (bands at 32 k-points) to 20 s (bands at 21 k-points) on 4 vCPUs (AMD EPYC), summing to 54 s.", "Together these used 16 vCPU-minutes."]}}